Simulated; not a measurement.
{"conductor": "W (bcc)", "boundary": "Σ3 (11 11 -4)/(1 1 16)[1-10] asymmetric tilt boundary", "disorientation_deg": 60.0, "series": ["The resistance of grain boundaries in W (bcc): the misorientation of the (111) twin, on other planes through [1-10]", "The resistance of the Σ3 (11 11 -4)/(1 1 16)[1-10] asymmetric tilt boundary in cubic conductors"], "method": "Landauer transmission at zero bias between two semi-infinite perfect crystals, from plane-wave PAW DFT in our DFT code, in r²SCAN, PBEsol, LAK (the meta-GGA of Lebeda, Aschebrock and Kümmel) and PBEsol+SOC (with spin–orbit coupling), all on one structure. The junction's potential comes from a slab of 257 atoms, with about 15 Å or more of each crystal, k-points that span 38 Å or more, a Gaussian smearing of 0.1 eV and no search for lower electronic states. Each crystal's potential comes from a bulk run of its own. The plane waves fade out smoothly around 330 eV in r²SCAN, 330 eV in PBEsol, 570 eV in LAK and 330 eV in PBEsol+SOC. The conductance per area, G, is averaged over the electrons' energies at 300 K, with the atoms at rest, and is summed over 424 inequivalent k-points in r²SCAN, which the program refined. With G₁ and G₂ the perfect crystals' ballistic conductances, the specific resistance is 1/G − (1/G₁ + 1/G₂)/2, a formula that takes the arriving electrons' directions to be randomised. 1 fΩ m² is 10⁻¹⁵ Ω m². In r²SCAN, PBEsol, LAK and PBEsol+SOC we left out the program's second self-consistent run, at 300 K and on refined k-points.", "structure_found_by": "The clean boundary is flat, ordered and at 0 K. 2,660 trials on interatomic potentials, ranked by the learned potential PET-MAD, proposed its forms. r²SCAN relaxed the best in a periodic bicrystal, whose boundaries are about 15 Å apart, and this is the lowest that ended soundly, or the simplest that ties with it. It was then set between two perfect crystals at r²SCAN's lattice, which were held at the offset of that bicrystal's grains, and r²SCAN relaxed the 21 Å between them again, in a slab with about 7 Å or more of each.", "tests": "On 15 ordered grain boundaries in 11 conductors, 25 Å of each crystal in the slab changed the resistance by at most 0.5%. Relaxing a region about 10 Å thicker around each of those boundaries changed its resistance by at most 2%. As a second code, SIESTA with TBtrans repeated 200 of our smaller ordered boundaries in PBEsol, on the same structures and by the same formula. Of those, 95 had a guest, and 183 were drawn at random. It gave no result on 2 more. Our DFT code's whole resistance differed from SIESTA's by a median 1.3%, and by at most 20%.", "lab_check": "This method missed its lab check. As a share of what measured polycrystals show for each boundary crossed, which is itself uncertain by up to twofold, the median resistance of clean coincidence boundaries was about 90% in Al, 20% in Cu and 20% in Ni. Against less certain measurements it was about 50% in Au and 80% in Mo. Aluminium's coherent twin resisted 9 times as much as in its one measurement, in each of two programs. Earlier studies by this method missed too, as real boundaries in bulk metals resisted more than the calculated ones.", "doubts": ["Some of these results are doubtful; see the notes after them."], "results": {"r²SCAN": {"specific_resistance_fOhm_m2": 1.67, "conductance_per_fOhm_m2": 0.3515, "perfect_crystal's_ballistic_conductance_per_fOhm_m2": {"lower grain": 0.823, "upper grain": 0.883}, "percent_of_channels_reflected": {"lower grain": 57.3, "upper grain": 60.2}, "percent_that_must_reflect_for_want_of_a_channel_at_the_same_wavevector_of_this_cell": {"lower grain": 8.0, "upper grain": 14.0}, "program's_estimate_of_the_k_sum's_error_in_the_conductance_percent": 0.8}, "PBEsol": {"specific_resistance_fOhm_m2": 1.5, "conductance_per_fOhm_m2": 0.3882, "perfect_crystal's_ballistic_conductance_per_fOhm_m2": {"lower grain": 0.906, "upper grain": 0.963}, "percent_of_channels_reflected": {"lower grain": 57.2, "upper grain": 59.7}, "percent_that_must_reflect_for_want_of_a_channel_at_the_same_wavevector_of_this_cell": {"lower grain": 8.0, "upper grain": 13.0}, "program's_estimate_of_the_k_sum's_error_in_the_conductance_percent": 0.9}, "LAK": {"specific_resistance_fOhm_m2": 2.04, "conductance_per_fOhm_m2": 0.2962, "perfect_crystal's_ballistic_conductance_per_fOhm_m2": {"lower grain": 0.716, "upper grain": 0.778}, "percent_of_channels_reflected": {"lower grain": 58.7, "upper grain": 61.9}, "percent_that_must_reflect_for_want_of_a_channel_at_the_same_wavevector_of_this_cell": {"lower grain": 8.0, "upper grain": 15.0}, "program's_estimate_of_the_k_sum's_error_in_the_conductance_percent": 0.8}, "PBEsol+SOC": {"specific_resistance_fOhm_m2": 1.76, "conductance_per_fOhm_m2": 0.3312, "perfect_crystal's_ballistic_conductance_per_fOhm_m2": {"lower grain": 0.772, "upper grain": 0.816}, "percent_of_channels_reflected": {"lower grain": 57.1, "upper grain": 59.4}, "percent_that_must_reflect_for_want_of_a_channel_at_the_same_wavevector_of_this_cell": {"lower grain": 11.0, "upper grain": 16.0}, "program's_estimate_of_the_k_sum's_error_in_the_conductance_percent": 0.9}}, "range_across_methods_as_percent_of_their_mean": 30.5, "resistivity_that_one_such_boundary_across_a_line_every_10_nm_would_add_uOhm_cm": {"r²SCAN": 16.7, "PBEsol": 15.0, "LAK": 20.4, "PBEsol+SOC": 17.6}, "copper_calculated_likewise": {"boundary": "Σ5 (210)[001] symmetric tilt boundary", "specific_resistance_fOhm_m2": {"r²SCAN": 0.142, "PBEsol": 0.14, "LAK": 0.146}, "this_boundary's_over_that": {"r²SCAN": 12, "PBEsol": 11, "LAK": 14}}, "the_boundary": {"about": "In r²SCAN, for the clean boundary in the periodic bicrystal. A bond joins atoms within 3.83 Å. An atom is disturbed if its neighbours lie, as a root mean square, over a tenth of the shortest bond from their places in either grain.", "lattice_constants_A": [3.169, 3.169, 3.169], "energy_J_m2": 1.907, "excess_volume_A3_per_A2": 0.21, "repeat's_area_A2": 80.7, "the_boundary's_plane_is": "no mirror or glide plane", "disturbed_atoms_per_nm2": 31.0, "net_bonds_missing_per_nm2": 14.9, "shortest_distances_A": {"bicrystal": {"W–W": 2.51}, "bulk": {"W–W": 2.74}}}, "its_electrons": {"method": "r²SCAN", "percent_reflected_at_0.15_eV_below_the_Fermi_level_at_it_and_0.15_eV_above": [58, 59, 59], "least_and_most_Bader_charge_e": {"between_the_crystals": {"W": [-0.21, 0.13]}, "in_the_lower_crystal": {"W": 0.01}}}, "structure": {"repeat_in_the_plane_A": [[4.4816, 0.0, 0.0], [-2.2408, 17.9964, 0.0]], "lower_crystal": {"fills_the_heights_below_A": 4.567, "vectors_A": [[-4.4816, 0.0, 0.0], [2.2408, -17.9964, 0.0], [0.0, -8.2309, 0.1973]], "atoms_A": [["W", 3.361, 8.998, 7.625]]}, "atoms_between_A": [["W", 1.12, 6.487, 4.663], ["W", -1.12, 16.253, 4.866], ["W", 3.361, 8.016, 5.057], ["W", 1.12, 17.781, 5.258], ["W", 1.12, 9.55, 5.451], ["W", 1.12, 1.317, 5.65], ["W", -1.12, 11.082, 5.843], ["W", 3.361, 2.852, 6.044], ["W", 1.12, 12.617, 6.238], ["W", 1.12, 4.383, 6.435], ["W", -1.12, 14.152, 6.637], ["W", 3.361, 5.919, 6.83], ["W", 1.12, 15.688, 7.035], ["W", 1.12, 7.453, 7.228], ["W", -1.12, 17.221, 7.427], ["W", -1.12, 8.991, 7.624], ["W", 3.361, 0.762, 7.828], ["W", 1.12, 10.524, 8.015], ["W", 1.12, 2.294, 8.219], ["W", -1.12, 12.063, 8.418], ["W", 3.361, 3.827, 8.613], ["W", 1.12, 13.597, 8.807], ["W", 1.12, 5.366, 9.01], ["W", -1.12, 15.132, 9.206], ["W", 3.361, 6.901, 9.395], ["W", 1.12, 16.673, 9.601], ["W", 1.12, 8.432, 9.792], ["W", 1.12, 0.208, 9.983], ["W", -1.12, 9.972, 10.188], ["W", 3.361, 1.739, 10.399], ["W", 1.12, 11.502, 10.566], ["W", 1.12, 3.279, 10.775], ["W", -1.12, 13.028, 10.977], ["W", 3.361, 4.788, 11.173], ["W", 1.12, 14.575, 11.354], ["W", 1.12, 6.324, 11.568], ["W", -1.12, 16.082, 11.758], ["W", 3.361, 7.881, 11.934], ["W", 1.12, 17.626, 12.203], ["W", 1.12, 9.384, 12.345], ["W", 1.12, 1.232, 12.5], ["W", -1.12, 10.929, 12.785], ["W", 3.361, 2.702, 12.953], ["W", 1.12, 12.535, 13.073], ["W", 1.12, 4.207, 13.421], ["W", -1.12, 14.0, 13.535], ["W", 3.361, 5.863, 13.642], ["W", 1.12, 15.462, 14.001], ["W", 1.12, 7.304, 14.124], ["W", -1.12, 17.302, 14.171], ["W", 3.361, 8.763, 14.599], ["W", 1.12, 10.62, 14.753], ["W", 1.12, 1.961, 15.251], ["W", 3.361, 3.998, 15.319], ["W", 1.12, 17.699, 15.589], ["W", 1.12, 13.251, 15.85], ["W", -1.12, 15.395, 15.851], ["W", -1.12, 11.014, 16.168], ["W", 1.12, 8.713, 16.434], ["W", 3.361, 6.55, 16.443], ["W", 1.12, 4.276, 16.729], ["W", 3.361, 1.999, 16.922], ["W", -1.12, 17.825, 17.124], ["W", 1.12, 15.577, 17.312], ["W", -1.12, 13.327, 17.49], ["W", 1.12, 11.131, 17.711], ["W", 3.361, 8.884, 17.898], ["W", 1.12, 6.628, 18.063], ["W", 3.361, 4.426, 18.287], ["W", 1.12, 2.196, 18.493], ["W", 1.12, 17.951, 18.712], ["W", -1.12, 15.719, 18.902], ["W", 1.12, 13.488, 19.091], ["W", -1.12, 11.259, 19.285], ["W", 1.12, 9.022, 19.488], ["W", 3.361, 6.789, 19.67], ["W", 1.12, 4.565, 19.864], ["W", 3.361, 2.333, 20.06], ["W", 1.12, 0.095, 20.278], ["W", 1.12, 15.854, 20.465], ["W", -1.12, 13.623, 20.656], ["W", 1.12, 11.393, 20.861], ["W", -1.12, 9.155, 21.051], ["W", 1.12, 6.924, 21.237], ["W", 3.361, 4.7, 21.445], ["W", 1.12, 2.465, 21.646], ["W", 3.361, 0.234, 21.85], ["W", -1.12, 15.999, 22.045], ["W", 1.12, 13.765, 22.244], ["W", -1.12, 11.533, 22.434], ["W", 1.12, 9.301, 22.634], ["W", 3.361, 7.072, 22.825], ["W", 1.12, 4.841, 23.02], ["W", 3.361, 2.608, 23.221], ["W", 1.12, 0.377, 23.425], ["W", 1.12, 16.137, 23.619], ["W", -1.12, 13.899, 23.82], ["W", 1.12, 11.666, 24.016], ["W", -1.12, 9.433, 24.211], ["W", 1.12, 7.202, 24.407], ["W", 3.361, 4.97, 24.608], ["W", 1.12, 2.74, 24.806], ["W", 3.361, 0.512, 25.003], ["W", -1.12, 16.275, 25.2], ["W", 1.12, 14.04, 25.401]], "upper_crystal": {"fills_the_heights_above_A": 25.491, "vectors_A": [[4.4816, 0.0, 0.0], [2.2408, 17.9964, 0.0], [-2.2408, -2.2321, 0.1973]], "atoms_A": [["W", 3.361, 11.53, 22.433]]}}, "notes_on_the_results": {"doubts": ["In the transmission's longer slab r²SCAN leaves a force of 0.11 eV/Å on a relaxed atom."]}, "run_times": ["r²SCAN relaxation between two leads, in our DFT code (175 atoms): 22 s on one H100.", "r²SCAN transmission in our DFT code (257 atoms): 484 s on one H100.", "PBEsol transmission in our DFT code (257 atoms): 540 s on one H100.", "LAK transmission in our DFT code (257 atoms): 582 s on one H100.", "PBEsol+SOC transmission in our DFT code (257 atoms): 3,400 s on one H100."]}